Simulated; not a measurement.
{"formula": "AgGaSe2", "space_group": "I-42d", "property": "electric field gradients and quadrupole couplings", "method": {"name": "r²SCAN", "program": "dft", "known_error": "In our tests on 74 crystals, 83 quadrupole couplings of various elements lay typically 10% from the measured ones, and within 25% four times in five, though small ones can be far off."}, "notes": ["The gradients are for atoms at rest. Vzz is the tensor's principal value of largest size. A coupling is the size of eQVzz/h, for the isotope's tabulated quadrupole moment Q (Stone, IAEA, INDC(NDS)-0833, 2021).", "The remaining notes are on the crystal's structure and ground state.", "r²SCAN puts Cu's and Ag's filled d levels too high, so such a compound's gap is typically 0.6 to 1.1 eV too narrow, and can close."], "structure": {"cell": {"a": 6.016, "c": 10.995}, "sites": [["Ag", "4a", 0, 0, 0], ["Ga", "4b", 0, 0, 0.5], ["Se", "8d", 0.2823, 0.25, 0.125]], "relaxed_in": "r²SCAN", "starting_structure": "a measured one from the Crystallography Open Database"}, "values": {"sites": {"Ag": {"Vzz_1e21_V_per_m2": 4.61, "asymmetry": 0.0}, "Ga": {"Vzz_1e21_V_per_m2": -0.039, "asymmetry": 0.0, "Vzz_axis": "along c", "isotope": "69Ga", "quadrupole_coupling_size_MHz": 0.16, "highest_NQR_line_MHz": 0.08}, "Se": {"Vzz_1e21_V_per_m2": -18.8, "asymmetry": 0.79}}}, "ground_state": {"method": "r²SCAN", "program": "dft", "energy_above_hull_meV_per_atom": 0, "magnetic_order": "none"}, "notes_on_the_results": {"notes": ["By Löwdin's projections, Ga's p orbital along the axis of Vzz holds 0.57 electrons, and the two across it 0.57 each on average. These counts move charge from anions to cations, so they compare only between sites with like neighbours, and to about 0.03 electron. So small an imbalance says little about the gradient."]}, "run_times": {"this_property": ["r²SCAN single point with electric field gradients (8 atoms, 200 k-points): 16 s on 4 vCPUs (Intel Xeon).", "r²SCAN single point (8 atoms, 200 k-points): 22 s on 4 vCPUs (Intel Xeon).", "Together these used 2.5 vCPU-minutes."]}}